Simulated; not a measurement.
{"formula": "CaZnSi2O6", "space_group": "C2/c", "property": "point defect", "of": {"defect": "N on O's site", "site": ["O", "8f", 0.1499, 0.0186, 0.005]}, "method": {"name": "r²SCAN supercell at one k-point, searched from several starting structures in PBEsol, relaxed in VASP, given its energies by single points in our DFT code, corrected for its size, and set against HSE06's band edges", "program": "VASP 6.6.1 for the supercells' structures, with our DFT code for their energies, our DFT code for the band edges and the permittivity, and pydefect 0.10.1 for the correction", "known_error": "Twenty-four acceptors' levels were 0.26 eV from measured ones on average, and mostly too deep; formation energies were 0.5 eV off for Schottky and Frenkel pairs, nearly all in halides, and a like calculation of neutral oxygen vacancies was 0.8 eV off. All those tests but the oxygen vacancies' had VASP's energies for the supercells, and not our DFT code's. The cells weren't relaxed again in our DFT code, which would usually change the energies only slightly. A capture's relaxation and emission peak are more sensitive to that."}, "notes": ["Charges from +1 to −1 were calculated, in a supercell of 80 atoms whose images lie 9.8 Å apart. There, at one mean-value k-point, away from Γ, VASP relaxed twelve defect structures with PBEsol, and then, with r²SCAN, the best at each charge that the defect held. A relaxation stops, often at its first step in the second functional, once it is predicted to gain under 4 meV more in the first or 8 meV in the second, and that gain is counted. One that runs out of steps may have up to 50 meV left. The size correction (after Kumagai and Oba) uses a static permittivity of 8.1 to 10.8 by axis. Of three sites it is on the one that is lowest at a charge of −1, by 0.72 and 1.09 eV in PBEsol. Its other charges were started only there, and on another site its levels may differ.", "The remaining notes are on the crystal's structure and ground state.", "The gap in r²SCAN is typically 20 to 30% too narrow, by our tests."], "caution": "Some of these results are doubtful; see the notes after them.", "structure": {"cell": {"a": 9.815, "b": 8.95, "c": 5.256, "beta": 105.93}, "sites": [["Ca", "4e", 0, 0.2009, 0.25], ["Zn", "4e", 0, 0.5943, 0.25], ["Si", "8f", 0.2136, 0.0927, 0.7699], ["O", "8f", 0.1164, 0.4111, 0.1439], ["O", "8f", 0.1396, 0.2492, 0.6775], ["O", "8f", 0.1499, 0.0186, 0.005]], "relaxed_in": "r²SCAN", "starting_structure": "a measured one from the Crystallography Open Database"}, "values": {"host_band_gap_eV": 6.17, "stable_charges": [1, 0, -1], "transition_levels": [{"charges": "+1/0", "above_valence_band_eV": null, "below_conduction_band_eV": null}, {"charges": "0/-1", "above_valence_band_eV": 1.88, "below_conduction_band_eV": 4.3}], "formation_energy_with_fermi_level_at_valence_band_top_eV": {"+1": null, "0": 2.82, "-1": 4.7}, "formation_energy_with_fermi_level_in_mid_gap_eV": 1.61, "growth_for_these_energies": {"favours_the_defect": "most", "chemical_potentials_from_elements_at_0_K_eV": {"N": -1.03, "O": -3.39}, "in_equilibrium_with": ["the phases into which the crystal would decompose, in its place", "N₂ gas at 1000 K and 1 bar", "elemental Zn", "solid SiO₂ from the Materials Project", "solid Zn₂SiO₄ from the Materials Project"]}, "unpaired_electrons": {"+1": null, "0": 1, "-1": 0}, "capture_of_a_carrier": {"charge_before": 0, "captures": "electron", "zero_phonon_line_eV": 4.3, "relaxation_energy_eV": null, "mean_phonon_energy_meV": null, "huang_rhys_factor": null, "classical_barrier_to_nonradiative_capture_eV": null, "emission_peak_if_radiative_eV": null, "emission_width_at_300_K_eV": null}}, "ground_state": {"method": "r²SCAN", "program": "our DFT code", "energy_above_hull_meV_per_atom": 10, "magnetic_order": "none"}, "notes_on_the_results": {"notes": ["Aligned by the mean electrostatic potential, HSE06's valence-band top lies 0.92 eV below r²SCAN's, and its conduction-band bottom 0.29 eV above r²SCAN's, whose gap is 4.97 eV with the supercell's settings. Unless it is said below, a deep level stays put while those edges move, so its depth changes by that edge's shift.", "The formation energies and levels are from single points in our DFT code with r²SCAN, at the same k-point, on the structures that VASP relaxed: the perfect cell's and the defect's at charges of +1, 0 and −1. The elements' energies are our DFT code's too, as the chemical potentials are. The structures, the spins, the orbitals that decide which states count and the relaxation that follows a capture are VASP's. So are r²SCAN's own gap and band edges above, and the energy by which the perfect crystal traps a carrier, which therefore compares only roughly with the energies here.", "At a charge of −1, it has 2 Si at 1.67 Å and 2 Ca at 2.50 Å, where O had 2 Si at 1.68 Å and 1 Ca at 2.60 Å. At a charge of 0, with one unpaired electron and 68% of the atoms' spin on one N, it has 2 Si at 1.74 Å, where O had 2 Si at 1.68 Å. At a charge of +1, it has 1 O at 1.65 Å and 2 Si at 1.71 to 1.78 Å, where O had 2 Si at 1.68 Å, and one O atom has moved 1.0 Å towards the defect's site.", "These energies put the crystal 10 meV per atom above its competing phases of other formulas, which is within the functional's error, so it is taken as level with them, which narrows the chemical potentials' range or fixes them.", "At a charge of 0 the defect can capture an electron from the conduction-band bottom, which frees 4.30 eV. The energy that the atoms then give to phonons is too sensitive to the small forces that were left on the initial structure, so it isn't given, and nor is what follows from it. Any error in HSE06's gap passes into these energies.", "N₂ and O₂ are taken as no richer than at 1000 K and 1 bar, and all else is at 0 K. With the Fermi level less than 1.47 eV below the conduction-band bottom its energy is below zero, so it would form until it had pushed the Fermi level back.", "The level (+1/0) lies inside r²SCAN's own valence band, and would leave the gap if it moved with that edge to HSE06's. By this method, the last hole at a charge of +1 is bound hardly more deeply, if at all, than one that traps itself in the perfect crystal, which gains 0.58 eV with its self-interaction avoided. So it may belong or pass to the host, and that charge may not be stable. Only the nearest neighbours are listed, so longer bonds may be left out. HSE06 often makes so wide a gap too narrow, by a few tenths of an eV or, in the widest, by over 2 eV, so levels may lie further from one edge or both than is given, and one just inside the true gap may be missed. The edges' error also passes into the formation energies of charged states, and of those with a shallow or localised carrier.", "With two or more holes, this defect may have a lower structure than the search found, since the atoms around it can then bond or move in more ways than were tried. So the values that this is likeliest to change aren't given, and the others are for the structures that were found."]}, "run_times": {"this_property": ["Our DFT code, r²SCAN single point, 5 runs: from 12 s (20 atoms, 45 k-points) to 28 s (80 atoms, 1 k-point, spin-polarised) on 4 vCPUs, summing to 81 s.", "Our DFT code, HSE06 single point with band energies (20 atoms, 30 k-points, bands at 2 k-points): 49 s on 16 vCPUs (AMD EPYC).", "Our DFT code, r²SCAN single point with band energies (20 atoms, 90 k-points, bands at 4 k-points): 29 s on 4 vCPUs (AMD EPYC).", "Our DFT code, r²SCAN DFPT Γ-point phonons, permittivity and Born charges with their ground state (20 atoms, 45 k-points, further k-points of its own for the field's response): 28 s on 16 vCPUs (AMD EPYC).", "pydefect, finite-size charge corrections, 13 runs: 2 to 3 s each on 4 vCPUs (AMD EPYC), summing to 38 s.", "Its runs, timed or not, include those on the perfect crystal, and any on an element, but not those behind its hull of competing phases."]}}